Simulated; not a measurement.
{"formula": "Ag3Te2", "space_group": "P-42_1m", "property": "electric field gradients and quadrupole couplings", "method": {"name": "r²SCAN+rVV10", "program": "dft", "known_error": "In our tests on 74 crystals, 83 quadrupole couplings of various elements lay typically 10% from the measured ones, and within 25% four times in five, though small ones can be far off."}, "notes": ["The gradients are for atoms at rest. Vzz is the tensor's principal value of largest size. A site's number counts its element's sites in the structure's order.", "Spin–orbit coupling is left out, which can move the gradients at and beside Te. In our tests it moved some heavy elements' by next to nothing, and Bi's in Bi₂Se₃ by over half."], "caution": "Some of these results are doubtful; see the notes after them.", "values": {"sites": {"Ag1": {"Vzz_1e21_V_per_m2": 3.2, "asymmetry": 0.0, "Vzz_axis": "along c"}, "Ag2": {"Vzz_1e21_V_per_m2": 2.79, "asymmetry": 0.79, "Vzz_axis": "towards a neighbouring Ag"}, "Te": {"Vzz_1e21_V_per_m2": -9.86, "asymmetry": 0.87}}}, "structure": {"cell": {"a": 6.953, "c": 5.267}, "sites": [["Ag", "2a", 0, 0, 0], ["Ag", "4e", 0.1479, 0.6479, 0.2252], ["Te", "4e", 0.2535, 0.7535, 0.721]], "relaxed_in": "r²SCAN+rVV10", "starting_structure": "a calculated one, made by putting other elements into a structure from the Materials Project or the Crystallography Open Database and relaxing it with the learned potential PET-OMat"}, "ground_state": {"method": "r²SCAN+rVV10", "program": "dft", "energy_above_hull_meV_per_atom": 37, "magnetic_order": "none"}, "notes_on_the_results": {"notes": ["By Löwdin's projections, Ag1's d orbitals hold 9.84 electrons, and dxy + dx²−y² − (dxz + dyz)/2 − dz² is −0.02, with z along the axis of Vzz; Ag2's d orbitals hold 9.86 electrons, and dxy + dx²−y² − (dxz + dyz)/2 − dz² is −0.04, with z along the axis of Vzz. These counts move charge from anions to cations, so they compare only between sites with like neighbours, and to about 0.03 electron. A positive imbalance makes Vzz more positive, but uneven p orbitals, which aren't counted, often outweigh it.", "At Te, a coarser mesh of k-points may change the gradient by up to a quarter, or by 0.04 × 10²¹ V/m² where it is small.", "Where the asymmetry is near 1, Vzz's sign and axis say little."]}, "run_times": {"this_property": ["r²SCAN+rVV10 single point with electric field gradients, 2 runs (10 atoms): 22 s (768 k-points) and 32 s (1,568 k-points) on 16 vCPUs (AMD EPYC).", "r²SCAN+rVV10 single point (10 atoms, 350 k-points): 63 s on 4 vCPUs (AMD EPYC).", "Together these used 19 vCPU-minutes."]}}